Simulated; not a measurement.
{"formula": "Na2In2GeS6", "space_group": "Cc", "property": "relaxed structure and ground state", "method": {"name": "vdW-DF2", "program": "VASP 6.6.1", "in_general": "The crystal is relaxed with density functional theory in VASP, a plane-wave PAW code, using vdW-DF2, a nonlocal van der Waals functional, with spin. DFT starts from a learned potential's guess (PET-MAD or PET-OMat) where that lies near the starting structure, and from the starting structure too where the guess goes far. A few collinear magnetic orders are tried wherever a moment survives, and the relaxation keeps the starting symmetry unless such an order lowers it. All this is at 0 K, for perfectly ordered crystals, without zero-point energy, spin–orbit coupling or a Hubbard U. VASP gives the energies, forces and stresses, and our own optimiser moves the atoms and the cell, with the stress corrected for the finite cutoff."}, "structure": {"cell": {"a": 12.615, "b": 7.919, "c": 12.791, "beta": 109.48}, "sites": [["Na", "4a", 0, 0.0789, 0], ["Na", "4a", 0.2202, 0.295, 0.6688], ["In", "4a", 0.0402, 0.4162, 0.3142], ["In", "4a", 0.3555, 0.0635, 0.0074], ["Ge", "4a", 0.2924, 0.2254, 0.2533], ["S", "4a", 0.0218, 0.2745, 0.4853], ["S", "4a", 0.2162, 0.0027, 0.8105], ["S", "4a", 0.2173, 0.2479, 0.0658], ["S", "4a", 0.2491, 0.4613, 0.3355], ["S", "4a", 0.4161, 0.2017, 0.6275], ["S", "4a", 0.4834, 0.2316, 0.3048]], "relaxed_in": "vdW-DF2", "starting_structure": "a measured one from the Crystallography Open Database", "before_relaxation": {"space_group": "Cc", "cell": {"a": 12.165, "b": 7.821, "c": 12.236, "beta": 108.66}, "sites": [["Na", "4a", 0, 0.0716, 0], ["Na", "4a", 0.2191, 0.316, 0.6571], ["In", "4a", 0.0347, 0.4207, 0.3075], ["In", "4a", 0.3517, 0.0651, 0.0025], ["Ge", "4a", 0.2895, 0.2224, 0.2519], ["S", "4a", 0.0154, 0.2778, 0.4767], ["S", "4a", 0.2127, 0.0024, 0.807], ["S", "4a", 0.2176, 0.2513, 0.0634], ["S", "4a", 0.2451, 0.4546, 0.3344], ["S", "4a", 0.4148, 0.1922, 0.6213], ["S", "4a", 0.4804, 0.2276, 0.3013]]}}, "values": {"volume_Å3_per_atom": 27.38, "density_g_per_cm3": 2.98, "formation_energy_eV_per_atom": -0.836, "band_gap_eV": 1.69, "least_direct_gap_eV": 1.69, "magnetic_order": "none"}, "measured": ["Measured at an unlisted temperature: a = 12.165 Å, b = 7.821 Å, c = 12.236 Å and β = 108.66° (Yohannan and Vidyasagar, Journal of Solid State Chemistry, 2016; COD 1561503). The relaxed volume is 9.2% larger. In the measured cell, the relaxed fractional coordinates put every atom within 0.19 Å of its measured place."], "notes_on_the_results": {"notes": ["Relaxed Na₂In₂GeS₆: space group Cc, 22 atoms in the primitive cell, 27.38 Å³ per atom, 2.98 g/cm³", "Neighbours: Na1 has 5 S at 2.82 to 3.18 Å [distorted NaS₅ trigonal bipyramid]. Na2 has 4 S (1 at 2.79, 2 at 2.81 and 1 at 2.95 Å) [NaS₄, with angles of 96, 106, 115 and 122°]. In1 and In2 have 4 S at 2.54 to 2.59 Å [InS₄ tetrahedron, angles 95 to 116°]. Ge has 4 S (1 at 2.27, 2 at 2.28 and 1 at 2.30 Å) [GeS₄ tetrahedron, angles 104 to 116°]. S1 and S5 have 2 In at 2.54 to 2.56 Å and 2 Na at 2.79 to 2.82 Å. S2, S3 and S6 have 1 Ge at 2.27 to 2.28 Å, 1 In at 2.57 to 2.59 Å and 1 Na at 2.86 to 2.95 Å. S4 has 1 Ge at 2.30 Å, 1 In at 2.58 Å and 2 Na at 2.81 and 3.18 Å. The shortest Na–Ge distance is 3.70 Å, In–Ge 3.72 Å and In–In 3.92 Å.", "DFT ends in this structure both from the starting structure and from a learned potential's guess.", "Formation energy: −0.836 eV per atom, from bcc Na (space group Im-3m), tetragonal In (space group I4/mmm), Ge (space group Fd-3m) and orthorhombic S₈ (space group Fddd).", "Magnetism: no moments survive from a start with parallel spins.", "Band gap (vdW-DF2): 1.69 eV, direct, at Γ."]}, "run_times": {"this_calculation": ["The learned potential PET-MAD, first guess at the structure, which DFT may not use (22 atoms): 15 s on 4 vCPUs (AMD EPYC).", "VASP, vdW-DF2 single point, 3 runs (22 atoms): from 2.5 min (15 k-points, spin-polarised, light settings) to 2.7 min (32 k-points) on 32 vCPUs, summing to 7.8 min.", "The learned potential PET-OMat, finite-difference Hessian to precondition DFT's relaxation, 2 runs (22 atoms): 9 to 13 s each on 4 vCPUs (AMD EPYC).", "VASP, vdW-DF2 relaxation, 2 runs (22 atoms): 4.0 min (15 k-points, 4 steps) and 7.4 min (9 k-points, 7 steps) on 32 vCPUs.", "VASP, vdW-DF2 single point with band energies (22 atoms, 18 k-points, bands at 55 k-points): 6.0 min on 32 vCPUs (Intel Xeon).", "Together these used 13 vCPU-hours."]}}